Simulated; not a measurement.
{"what": "Modifying a surface, as before an etch: added S, on bare Ru(10-10)", "coverage": "16 S atoms in the cell, which is 17.4 per nm², or 2 for each (1×1) cell of the unreconstructed face", "series": "The coverage changes, through 1, 2, 4, 6, 8, 12 and 16 in the cell.", "method": "Plane-wave PAW DFT in our DFT code, with a smooth cutoff centred on 570 eV, a shifted 3×4 mesh, a dipole correction, and Gaussian smearing of 0.2 eV, extrapolated to zero. Slabs and gases were relaxed in r²SCAN+rVV10. RPBE and rev-vdW-DF2 are single points on the r²SCAN+rVV10 structures and lattice, and of those only rev-vdW-DF2 has dispersion. The cell keeps the untreated lattice, so a modified layer can be strained. Energies have no zero-point, thermal or spin–orbit terms, and none is a barrier. Each slab's energy had a search for lower electronic states, spin-polarised ones included. Each gas is the lowest of a few shapes, in each functional's own lowest spin, which needn't be the measured ground state.", "starting_surface": "Ru₆₄, over 91.7 Å². The slab was cut from the bulk crystal, with 8 atomic layers. The lowest 2 are held at the bulk's places.", "search": "Basin hopping with short anneals, on the learned potentials PET-MAD-XS and PET-MAD-S (1.6), which have no spin, tried 22,431 structures, with the added atoms on the surface, in its bonds and beneath it. From the lowest, 200 more were tried on another learned potential. The lowest structures with other added elements were also tried here, first on a learned potential. The surface's own atoms could move, but none was added or lost. A structure didn't count if a molecule had come off, if two like added atoms had bonded, if one lay among the held atoms, or if it stood over 6 Å above the starting top. DFT calculated 10 of them and relaxed 6, with PET-MAD-S choosing the optimiser's steps. 9 others went uncalculated, for want of time. The lowest in this cell needn't be the real surface's form, nor one that it can reach.", "known_errors": "This kind's check against measurements passed for structures, and missed for energies and levels. In r²SCAN+rVV10, 25 bond lengths of adatoms on metals, Si and Ge were off by a mean 1.3% (0.03 Å), and the commonest site was right in all 30 layers, though for I on Ni(100) the lowest structure was a rebuilt one, and not the measured overlayer. It overbound H, O, Cl and I on metals by a mean 12% of the bond to the free atom (0.41 eV in 14 cases, against a mark of 8%), and by 28% in the four with a halogen. On those 14, rev-vdW-DF2 erred by 12% and RPBE by 5%. They take the lowest calculated coverage, which can be below the measured one. In r²SCAN+rVV10, eight changes of a work function, ionisation energy or electron affinity were off by a mean 38% (0.51 eV, against a mark of 25%), and 11 of 12 measured signs were right. The largest error was 87% (2.6 eV), for O on diamond, where the search found a rebuilt layer that the real surface needn't have. Against nine measured enthalpies of reactions among main-group gases, the bare electronic energies were off by a mean 2% (0.16 eV) in r²SCAN+rVV10, 8% in RPBE, 5% in rev-vdW-DF2 and 2% in HSE06. Against four of tungsten's fluorides, which also lack spin–orbit coupling, r²SCAN+rVV10 overbound by a mean 7% (0.9 eV). Removal energies haven't been checked against measurements, and aren't etch rates. They can jump by several eV between coverages, with how well the hole heals. Of about 1,600 whose remaining atoms another calculation also reached, a fifth were over 10% lower with the rest in its lowest known form. RPBE's removal energies can be far below the others'. In one test each on Si, TiN and HfO₂, relaxing the slabs in RPBE at its own volume raised them by 1, 5 and 19% (up to 0.65 eV), which closed under a fifth of that difference. A second search, twice as hard and from another seed, ended over 0.05 eV a cell above or below the first in 3 of 78 plain overlayers, and in 33 of 76 rebuilt layers. Those 33 differed by a median 3% of the mean reaction energy (0.04 eV), and four by over 10%. On the same structures and one k-point, VASP differed from our DFT code by a mean 0.7% in both 173 reaction energies (0.01 eV) and 100 removal energies (0.03 eV). Lower structures can still have been missed. A rebuilt layer's shift of levels depends on the structure that its search ended in, which all the methods share. In 76 such layers a second search moved it by a mean 22% (0.24 eV) in r²SCAN+rVV10, and by up to 2 eV, with a change of sign. It moved 78 plain overlayers' shifts by a mean 4%, and seven of those by 0.05 to 0.5 eV.", "doubts": ["Some of these results are doubtful; see the notes after them."], "lowest_structure_in_r²SCAN+rVV10": "Back bonds broken in the cell: 31. Added atoms that lie beneath a neighbour: 6. Atoms other than H, N, O, S and halogens that lie over 1.2 Å from the starting places that they best match: 5 Ru (up to 5.2 Å; 5 lifted by over 1.5 Å, and at most 3.8). New bonds among the surface's own atoms: 1 Ru–Ru.", "reaction_energies_eV (negative is downhill)": [{"reaction": "1/2 S₂(g) → S(surface)", "mean_from_the_starting_surface": {"r²SCAN+rVV10": -2.07, "RPBE": -1.48, "rev-vdW-DF2": -1.98}, "methods_on_its_sign": "they agree", "mean_from_12_to_16_in_the_cell": {"r²SCAN+rVV10": -0.82, "RPBE": -0.45, "rev-vdW-DF2": -0.75}}, {"reaction": "S(g) → S(surface)", "mean_from_the_starting_surface": {"r²SCAN+rVV10": -4.49, "RPBE": -3.82, "rev-vdW-DF2": -4.45}, "methods_on_its_sign": "they agree"}, {"reaction": "H₂S(g) → S(surface) + H₂(g)", "mean_from_the_starting_surface": {"r²SCAN+rVV10": -1.25, "RPBE": -0.71, "rev-vdW-DF2": -1.22}, "methods_on_its_sign": "they agree"}], "taking_off_an_atom": {"about": "The energy to take one atom of the surface into the gas, alone or with ligands from within 5 Å. PET-MAD-S ranked up to 12 unlike atoms that have enough within that reach, mostly with only their own and the nearest others, and DFT relaxed what the easiest of those left behind. That had no further search, so each value is an upper bound on its reaction's energy in this cell. A lone atom was taken from a modified site. Bonds and moves are net changes, since a like atom can drop into the hole. Only these products were tried.", "from_this_surface": [{"leaves_as": "Ru(g)", "its_unpaired_electrons_in_r²SCAN+rVV10": 4, "energy_eV": {"r²SCAN+rVV10": 6.93, "RPBE": 6.14, "rev-vdW-DF2": 7.41}, "methods_on_the_sign": "they agree", "bonds_cut": {"Ru–S": 4, "Ru–Ru": 1}, "net_bonds_gained_by_the_rest": {"Ru–S": 2, "S–S": 1, "Ru–Ru": 1}, "atoms_tried": 10, "largest_move_of_the_rest_Å": 1.28, "doubts": ["Some of these results are doubtful; see the notes after them."], "notes_on_the_results": {"doubts": ["It's magnetic in r²SCAN+rVV10 (6.3 μB over all atoms) but hardly or not at all in RPBE, so that may be r²SCAN's known excess of magnetism."]}}], "from_the_starting_surface": [{"leaves_as": "Ru(g)", "its_unpaired_electrons_in_r²SCAN+rVV10": 4, "energy_eV": {"r²SCAN+rVV10": 7.91, "RPBE": 6.92, "rev-vdW-DF2": 8.22}, "methods_on_the_sign": "they agree", "bonds_cut": {"Ru–Ru": 8}, "atoms_tried": 3, "largest_move_of_the_rest_Å": 0.07, "doubts": ["Some of these results are doubtful; see the notes after them."], "notes_on_the_results": {"doubts": ["It's magnetic in r²SCAN+rVV10 (13.0 μB over all atoms) but hardly or not at all in RPBE, so that may be r²SCAN's known excess of magnetism.", "In r²SCAN+rVV10 the program warned of: unconfirmed state.", "In RPBE the program warned of: unconfirmed state.", "In rev-vdW-DF2 the program warned of: unconfirmed state."]}}]}, "the_modified_layer": {"about": "All in r²SCAN+rVV10, as means over each group. For the surface's own atoms, two numbers are the values before and after the modification. Bonds are judged by distance. A back bond joins two of the starting surface's atoms, other than H and terminal groups, and counts as broken once it's 25% longer or another atom has gone into it. ICOHP (more negative for a stronger covalent bond, and not a bond energy) and the bond order ICOBI come from our DFT code's own, still provisional projection, and compare only between bonds of the same elements. Bader's charges are left out where their basins are in doubt. Löwdin's depend on the projection, and show only trends.", "added_atoms": [{"atoms": "5 S, bonded to 2 Ru", "height_over_those_Å": 0.79, "Bader_charge_e": -0.36, "Löwdin_charge_e": -0.16, "S–Ru": {"length_Å": 2.202, "range_Å": [2.18, 2.26], "ICOHP_eV": -4.46, "ICOBI": 0.82}}, {"atoms": "4 S, bonded to 4 Ru, with at least one of those over 0.6 Å above it", "height_over_those_Å": 0.63, "Bader_charge_e": -0.48, "Löwdin_charge_e": -0.04, "S–Ru": {"length_Å": 2.291, "range_Å": [2.22, 2.49], "ICOHP_eV": -3.14, "ICOBI": 0.47}}, {"atoms": "3 S, bonded to 3 Ru", "height_over_those_Å": 1.28, "Bader_charge_e": -0.38, "Löwdin_charge_e": -0.1, "S–Ru": {"length_Å": 2.301, "range_Å": [2.23, 2.35], "ICOHP_eV": -3.3, "ICOBI": 0.56}}, {"atoms": "2 S, bonded to 6 Ru, with at least one of those over 0.6 Å above it", "height_over_those_Å": 0.57, "Bader_charge_e": -0.5, "Löwdin_charge_e": -0.06, "S–Ru": {"length_Å": 2.449, "range_Å": [2.26, 2.69], "ICOHP_eV": -2.11, "ICOBI": 0.3}}, {"atoms": "1 S, bonded to 4 Ru", "height_over_those_Å": 1.25, "Bader_charge_e": -0.41, "Löwdin_charge_e": -0.09, "S–Ru": {"length_Å": 2.354, "range_Å": [2.27, 2.45], "ICOHP_eV": -2.75, "ICOBI": 0.44}}, {"atoms": "1 S, bonded to 5 Ru", "height_over_those_Å": 1.02, "Bader_charge_e": -0.5, "Löwdin_charge_e": -0.15, "S–Ru": {"length_Å": 2.431, "range_Å": [2.3, 2.56], "ICOHP_eV": -2.29, "ICOBI": 0.35}}], "lowest_and_highest_added_atom_over_the_starting_top_Å": [-0.89, 4.36], "mean_distance_to_the_nearest_like_added_atom_Å": {"S": 3.18}, "the_surface's_atoms": [{"atoms": "7 Ru, bonded to 1 S of the added atoms", "rise_Å": -0.05, "Bader_charge_e": [0.03, 0.08], "change_of_Löwdin_charge_e": 0.02, "back_bonds_an_atom": {"before": 11.7, "kept": 10.3, "broken": 1.4}, "kept_back_bonds": {"to": "Ru", "length_Å": [2.663, 2.668], "ICOHP_eV": [-1.45, -1.45], "ICOBI": [0.291, 0.298]}}, {"atoms": "4 Ru, bonded to 2 S of the added atoms", "rise_Å": -0.03, "Bader_charge_e": [-0.01, 0.22], "change_of_Löwdin_charge_e": 0.12, "back_bonds_an_atom": {"before": 10.5, "kept": 8.0, "broken": 2.5}, "kept_back_bonds": {"to": "Ru", "length_Å": [2.654, 2.666], "ICOHP_eV": [-1.49, -1.46], "ICOBI": [0.31, 0.313]}}, {"atoms": "7 Ru, bonded to 3 S of the added atoms", "rise_Å": 0.14, "Bader_charge_e": [-0.04, 0.3], "change_of_Löwdin_charge_e": 0.16, "size_of_the_Hirshfeld_moment_μB": [0.43, 0], "back_bonds_an_atom": {"before": 8.9, "kept": 7.7, "broken": 1.1}, "kept_back_bonds": {"to": "Ru", "length_Å": [2.636, 2.713], "ICOHP_eV": [-1.59, -1.31], "ICOBI": [0.358, 0.29]}}, {"atoms": "5 lifted Ru, bonded to 4 S of the added atoms", "rise_Å": 2.84, "Bader_charge_e": [-0.04, 0.6], "change_of_Löwdin_charge_e": 0.29, "size_of_the_Hirshfeld_moment_μB": [0.6, 0], "back_bonds_an_atom": {"before": 8.4, "kept": 1.6, "broken": 6.8, "new": {"Ru": 0.4}}, "kept_back_bonds": {"to": "Ru", "length_Å": [2.675, 3.009], "ICOHP_eV": [-1.53, -0.72], "ICOBI": [0.354, 0.236]}}], "broken_back_bonds_in_the_cell": 31, "the_cell's_net_and_summed_absolute_moments_μB": {"before": [-0.0, 13.8], "after": [-0.04, 6.3], "note": "5.9 of that last sum lies on the held atoms at the slab's back, and not in the modified layer."}}, "levels_eV": {"work_function_before_and_after": {"r²SCAN+rVV10": [4.86, 5.3], "RPBE": [4.57, 5.05], "rev-vdW-DF2": [5.01, 5.29]}, "its_change": {"r²SCAN+rVV10": 0.44, "RPBE": 0.48, "rev-vdW-DF2": 0.28}}, "other_structures": {"others_that_r²SCAN+rVV10_relaxed_to_within_0.01_to_0.2_eV_a_cell": 3}, "structure": {"about": "Relaxed in r²SCAN+rVV10, in Cartesian Å, and without its 32 deepest atoms.", "cell": [[10.788, 0.0, 0.0], [0.0, 8.504, 0.0], [0.0, 0.0, 27.0]], "added": ["S 5.99 5.34 14.00", "S 9.53 5.45 13.89", "S 2.42 4.92 13.79", "S 7.69 2.33 13.30", "S 0.48 2.31 12.92", "S 4.48 2.52 12.33", "S 9.47 8.35 11.56", "S 6.49 0.26 11.22", "S 1.67 0.30 11.09", "S 4.10 6.12 11.06", "S 7.80 5.57 10.92", "S 0.29 5.40 10.88", "S 8.84 3.00 9.83", "S 5.64 3.49 9.33", "S 2.44 3.29 9.33", "S 4.21 0.70 8.75"], "others": ["Ru 7.76 4.56 12.91", "Ru 0.45 4.50 12.91", "Ru 4.35 4.65 12.75", "Ru 9.37 2.15 11.85", "Ru 6.51 2.58 11.32", "Ru 0.13 7.50 9.91", "Ru 8.05 7.58 9.88", "Ru 5.40 7.45 9.71", "Ru 2.74 7.40 9.69", "Ru 9.42 5.21 9.30", "Ru 9.54 1.05 9.01", "Ru 1.36 1.12 8.97", "Ru 6.74 1.11 8.94", "Ru 4.05 5.24 8.94", "Ru 1.32 5.32 8.90", "Ru 6.81 5.39 8.89", "Ru 9.44 7.40 7.48", "Ru 1.34 7.45 7.42", "Ru 9.43 3.22 7.42", "Ru 4.02 3.18 7.41", "Ru 6.75 7.48 7.40", "Ru 4.04 7.43 7.35", "Ru 6.75 3.20 7.33", "Ru 1.32 3.17 7.32", "Ru 10.75 1.04 6.68", "Ru 8.11 1.06 6.68", "Ru 8.08 5.33 6.63", "Ru 0.01 5.33 6.63", "Ru 2.70 5.33 6.62", "Ru 5.37 5.33 6.61", "Ru 5.41 1.07 6.59", "Ru 2.65 1.05 6.58"]}, "notes_on_the_results": {"doubts": ["It's magnetic in r²SCAN+rVV10 (6.3 μB over all atoms) but hardly or not at all in RPBE, so that may be r²SCAN's known excess of magnetism.", "Of the starting surface: It's magnetic in r²SCAN+rVV10 (13.8 μB over all atoms) but hardly or not at all in RPBE, so that may be r²SCAN's known excess of magnetism."]}, "run_times": ["r²SCAN+rVV10 relaxation of the starting surface in our DFT code, with other functionals' single points (64 atoms): 5,924 s on 16 vCPUs (AMD EPYC).", "r²SCAN+rVV10 relaxations of a gas in our DFT code, with other functionals' single points, 5 runs (1 to 3 atoms): 29 to 671 s each on 8 vCPUs (AMD EPYC).", "relaxations with the treatment undone, on the learned potential PET-MAD-S (1.6): 17 s on 32 vCPUs (AMD EPYC).", "r²SCAN+rVV10 relaxations of the surfaces that products leave behind, in our DFT code, with other functionals' single points, 2 runs (63 to 79 atoms): 2,002 to 3,066 s each on 32 vCPUs (AMD EPYC).", "basin hopping on the learned potentials PET-MAD-XS and PET-MAD-S (1.6), 2 runs (80 atoms): 1,899 to 2,459 s each on 16 vCPUs (AMD EPYC, Intel Xeon).", "random changes to structures, with no calculation: 8 s on 4 vCPUs (AMD EPYC).", "relaxations with a learned potential, and not DFT, 2 runs (80 atoms): 2 to 12 s each on one shared H100.", "r²SCAN+rVV10 relaxations of a coverage's candidates in our DFT code, with other functionals' single points (80 atoms): 19,984 s on 32 vCPUs (Intel Xeon)."]}